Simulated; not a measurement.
{"formula": "CeGa3(BO3)4", "space_group": "R32", "property": "magnetic ordering temperature, exchange couplings and magnons", "method": {"name": "r²SCAN+U (U = 1 eV on Ce) fit to collinear orders' energies, with a classical Monte Carlo", "program": "The DFT code and UppASD 6.0.2", "known_error": "Our tests had too few crystals with such spins to give its error."}, "notes": ["These values belong to the calculated collinear order, which may well not be the real one, and another order would have others.", "The couplings are from the energies of collinear orders, with the relaxed crystal held. 6 runs were made, in cells of up to 40 atoms. The k-meshes have 24 to 27 points.", "The remaining notes are on the crystal's structure and ground state.", "In our tests on UO₂, CeO₂ and CeF₃, the gap in r²SCAN+U was about 1 to 3 eV too narrow (against the measured gaps in Chen and Kaltsoyannis, J. Phys. Chem. C 126, 11426, 2022; Lukens et al., Chemical Science, 2023; and Itoh et al., Journal of Luminescence, 2009).", "r²SCAN+U can choose the wrong magnetic order, or give one to a crystal that really has none."], "caution": "The crystal's structure or ground state is in some doubt; see the notes after the results.", "structure": {"cell": {"a": 9.516, "c": 7.538}, "sites": [["Ce", "3a", 0, 0, 0], ["Ga", "9d", 0.5529, 0, 0], ["B", "3b", 0, 0, 0.5], ["B", "9e", 0.4437, 0, 0.5], ["O", "9e", 0.5895, 0, 0.5], ["O", "9e", 0.8544, 0, 0.5], ["O", "18f", 0.029, 0.2172, 0.189]], "relaxed_in": "r²SCAN+U (U = 1 eV on Ce)", "starting_structure": "a calculated one from the Alexandria database"}, "values": {"curie_temperature_K": null}, "ground_state": {"method": "r²SCAN+U", "program": "dft", "energy_above_hull_meV_per_atom": 7, "magnetic_order": "ferromagnetic", "kind_of_order_is_decided_in_this_method": false}, "notes_on_the_results": {"notes": ["Because of the f moments of Ce, none of the figures below is given as a value.", "They are fitted to E = −Σ J e·e over pairs of unit vectors, so a positive J favours parallel spins. There are 3 couplings, out to 7.5 Å, which take in those of longer bonds. They have as many terms as there are energies, so nothing tests the fit. The spins are Ce 1.0 μB, by the orders' net moments. Spin–orbit coupling is left out, and the functional describes the f moments of Ce badly, so what follows may be far from the truth.", "No coupling reaches 0.01 meV, so its spins are as good as free, and there are no values.", "The remaining notes are on the crystal's structure and ground state.", "The magnetic order is undecided, since the lowest states are too close to rank with confidence."]}, "run_times": {"this_property": ["r²SCAN+U single point, 4 runs (40 atoms, 24 k-points, spin-polarised): 19 to 71 s each on 16 vCPUs, summing to 3.3 min.", "r²SCAN+U single point, 2 runs (40 atoms, 3×3×3 k-mesh, spin-polarised): 1.7 to 3.9 min each on 4 vCPUs (Intel Xeon).", "Together these used 76 vCPU-minutes."]}}